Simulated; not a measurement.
{"formula": "Ti3Nb2Mo", "space_group": "P2_1/m", "property": "orbital make-up of the electronic states", "method": {"name": "r²SCAN, with Löwdin's projections of the states", "program": "our DFT code", "known_error": "In our tests on 61 crystals, our DFT code and VASP agreed within 0.05 eV on a centre and 1 point on a share nine times in ten, but another choice of orbitals often changes a share by 10 to 60% of itself, and typically moves a centre by 0.1 eV, or by 0.3 for an early metal's d and 0.7 for a metal's p."}, "notes": ["Our DFT code projects the states on free atoms' orbitals, made orthogonal by Löwdin's method, and our own script averages over energy, so counts and shares are approximate.", "A shell's centre is the mean energy of the middle 80% of its filled states, over all its element's atoms, and its marks are the means around their 10% and 90% points. Its count includes its share of the bonds, so a formally empty shell has one too.", "Energies are from the Fermi level, and states are counted down to −17 eV. A shell may have gaps between its marks, so its centre is a mean and needn't be a level. Weight in a distant band can pull a mark far out, and the centre too.", "Densities of states are of both spins, and are converged to about 5%, except beside narrow peaks and in dips. Those at the Fermi level are averaged over about 0.1 eV, so beside a steep edge they take in its tail.", "The rest of the states lies in shells that aren't named, such as most elements' outer s, or in no orbital, as between the atoms. Most metals' empty p shells aren't projected on, so their neighbours' counts and shares take in part of that weight."], "structure": {"cell": {"a": 5.661, "b": 4.537, "c": 7.935, "beta": 90.02}, "sites": [["Ti", "2e", 0.0052, 0.25, 0.2723], ["Ti", "2e", 0.3177, 0.25, 0.5741], ["Ti", "2e", 0.5126, 0.25, 0.2408], ["Nb", "2e", 0.1812, 0.25, 0.9181], ["Nb", "2e", 0.6799, 0.25, 0.9039], ["Mo", "2e", 0.8198, 0.25, 0.5837]], "relaxed_in": "r²SCAN", "starting_structure": "a calculated one from the Alexandria database"}, "values": {"filled_shells": {"Ti 3d": {"electrons_per_atom": 2.8, "centre_eV": -1.33, "lower_mark_eV": -2.9, "upper_mark_eV": -0.2}, "Nb 4d": {"electrons_per_atom": 4.4, "centre_eV": -1.65, "lower_mark_eV": -3.2, "upper_mark_eV": -0.4}, "Mo 4d": {"electrons_per_atom": 5.5, "centre_eV": -1.68, "lower_mark_eV": -3.1, "upper_mark_eV": -0.5}}, "states_at_the_fermi_level_per_eV_per_atom": 1.07, "mean_states_per_eV_per_atom_in_ranges_from_the_fermi_level": {"−1.5 to 0 eV": 1.52, "−0.3 to 0 eV": 1.3, "0 to 0.3 eV": 1.16, "0 to 1.5 eV": 0.86}, "shares_at_the_fermi_level_percent": {"Ti 3d": 50, "Nb 4d": 27, "Mo 4d": 9, "the rest": 15}, "states_at_the_fermi_level_per_eV_per_atom_of_its_element": {"Ti 3d": 1.07, "Nb 4d": 0.86, "Mo 4d": 0.56}}, "ground_state": {"method": "r²SCAN", "program": "our DFT code", "energy_above_hull_meV_per_atom": 23, "magnetic_order": "none"}, "notes_on_the_results": {"notes": ["Within 1.5 eV of the Fermi level the density of states, per eV and atom and averaged over about 0.1 eV, is highest (1.71) at −1.30 eV. It stays above half of that from −1.63 to +0.83 eV, which reaches beyond those 1.5 eV. Within 1.5 eV of the Fermi level it is lowest (0.46) at +1.15 eV."]}, "run_times": {"this_property": ["Our DFT code, r²SCAN single point with density of states (12 atoms, 280 k-points, 1,620-point k-mesh for the density of states): 52 s on 16 vCPUs (AMD EPYC)."]}}